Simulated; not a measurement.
{"formula": "Eu2O2(CO3)", "space_group": "Cmcm", "property": "magnetic ordering temperature, exchange couplings and magnons", "method": {"name": "r²SCAN+U (U = 5.4 eV on Eu) linear response, with a classical Monte Carlo", "program": "The DFT code and UppASD 6.0.2", "known_error": "Our tests had too few crystals with such spins to give its error."}, "notes": ["These values belong to the calculated collinear order, which may well not be the real one, and another order would have others.", "The spins are turned slightly, with all the electrons free to relax, and the energy is mapped on E = −Σ J e·e over pairs of unit vectors, so a positive J favours parallel spins.", "The response is on a k-mesh of 128 points, with 172 empty bands and a smearing of 0.05 eV.", "The Curie–Weiss temperature is much rougher than an ordering temperature, and can have the wrong sign where couplings compete.", "With the same couplings, quantum spins S would have mean-field and Curie–Weiss temperatures (S + 1)/S times as large as these classical ones.", "The model leaves out the spins' dipolar energy, which matters where they order at a few kelvin.", "With a U the couplings and magnons may still be too strong. Classical spins order too low, which can hide that in the temperature.", "The remaining notes are on the crystal's structure and ground state.", "r²SCAN puts Eu's filled 4f levels too high, which narrows the gap of a compound of divalent Eu or closes it, and its volume can be 5% too small. It also binds trivalent Eu too weakly, by about 0.6 eV for each Eu atom beyond its usual error, in our test against measurement.", "Beside the open 4f shell of trivalent Ce, Eu or Yb, the gap in r²SCAN usually opens at the 4f levels, and was 4 to 8 times too narrow in our tests on five oxides.", "r²SCAN can choose the wrong magnetic order, or give one to a crystal that really has none."], "caution": "Some of these results are doubtful; see the notes after them.", "structure": {"cell": {"a": 3.885, "b": 6.925, "c": 15.329}, "sites": [["Eu", "8f", 0, 0.1673, 0.094], ["C", "4c", 0, 0.4224, 0.25], ["O", "4c", 0, 0.2382, 0.25], ["O", "8f", 0, 0.1648, 0.5563], ["O", "8f", 0, 0.4909, 0.6758]], "relaxed_in": "r²SCAN", "starting_structure": "a calculated one, made by putting other elements into a structure from the Materials Project or the Crystallography Open Database and relaxing it with the learned potential PET-OMat"}, "values": {"curie_temperature_K": null}, "ground_state": {"method": "r²SCAN", "program": "dft", "energy_above_hull_meV_per_atom": 0, "magnetic_order": "ferromagnetic", "kind_of_order_is_decided_in_this_method": false}, "notes_on_the_results": {"notes": ["None of the figures below is given as a value, since its Eu has the moment of the trivalent ion, whose real orbital moment cancels its spin, so that the real crystal may lack the model's spins on Eu.", "In this calculation it is an insulator. Its spins are Eu 6.00 μB, with what they induce around them.", "The chief couplings in meV, each with the first atom's number of such neighbours: Eu–Eu +0.01 (2 at 3.66 Å), +0.02 (1 at 3.70 Å), −0.03 (2 at 3.88 Å), −0.04 (4 at 3.97 Å), −0.16 (1 at 4.78 Å), −0.02 (2 at 5.36 Å), +0.01 (4 at 6.22 Å).", "All of one atom's couplings add up to: Eu −0.32 meV. The model fades them out between 7 and 14 Å, and each sum is of the faded ones, though the chief couplings are given whole.", "Cooled in UppASD, the model ends in another collinear order, 0.35 meV per spin below this order. In that state the Eu–Eu pairs at 3.97 Å that are parallel in this order have a mean cosine of −1.00, and the Eu–Eu pairs at 4.78 Å that are parallel in this order have a mean cosine of −1.00.", "In a classical Monte Carlo (UppASD) the cooled state orders at 0.94 K, against 1.5 K in mean field. That state isn't the collinear order that was calculated. Couplings from small turns may not hold so far from the calculated order, so they suggest only that turning some spins would lower it. The Curie–Weiss temperature is −1.2 K for these classical spins.", "In our tests this response put near neighbours' couplings up to about 4 meV too far in favour of the order that it started from. With couplings as weak as these, that can decide whether the order is stable, and raise its temperature and its magnons' energies and speeds.", "The remaining notes are on the crystal's structure and ground state.", "Its Eu has a moment of about 6 μB, which marks it as trivalent, or nearly so. The real trivalent ion has no moment in its ground state, since its orbital moment, which is left out here, cancels its spin. r²SCAN also puts its one empty majority-spin 4f level at or just above the Fermi level, which closes any real gap or makes it far too narrow.", "The magnetic order is undecided, since the lowest states are too close to rank with confidence.", "The gap depends on the order: in r²SCAN and on the same k-points, another state, with opposed spins and no net moment, has a gap that is 0.11 eV wider."]}, "run_times": {"this_property": ["r²SCAN+U single point (16 atoms, 96 k-points, spin-polarised, light settings): 17 s on 4 vCPUs (Intel Xeon).", "r²SCAN+U single point with exchange couplings (16 atoms, 128 k-points, spin-polarised): 6.7 min on 16 vCPUs (Intel Xeon).", "UppASD, classical Heisenberg Monte Carlo temperature scan with the model's ground state (4 spins and 428 couplings per cell, supercells of some thousands of spins): 26 s on 16 vCPUs (AMD EPYC).", "Together these used 1.9 vCPU-hours."]}}